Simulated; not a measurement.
{"formula": "CaIr2Al4", "space_group": "Pnma", "property": "electric field gradients and quadrupole couplings", "method": {"name": "r²SCAN", "program": "dft", "known_error": "These runs use's own PAW data, which differ from the ground state's."}, "notes": ["The gradients are for atoms at rest. Vzz is the tensor's principal value of largest size. A coupling is the size of eQVzz/h, for the isotope's tabulated quadrupole moment Q (Stone, IAEA, INDC(NDS)-0833, 2021). A site's number counts its element's sites in the structure's order.", "Spin–orbit coupling is left out, which can move the gradients at and beside Ir. In our tests it moved some heavy elements' by next to nothing, and Bi's in Bi₂Se₃ by over half."], "caution": "Some of these results are doubtful; see the notes after them.", "structure": {"cell": {"a": 17.039, "b": 4.272, "c": 6.661}, "sites": [["Ca", "4c", 0.143, 0.25, 0.0328], ["Ir", "4c", 0.2119, 0.25, 0.5601], ["Ir", "4c", 0.4632, 0.25, 0.7476], ["Al", "4c", 0.0671, 0.25, 0.4879], ["Al", "4c", 0.2964, 0.25, 0.2551], ["Al", "4c", 0.3169, 0.25, 0.8517], ["Al", "4c", 0.4708, 0.25, 0.3635]], "relaxed_in": "r²SCAN", "starting_structure": "a calculated one from the Alexandria database"}, "values": {"sites": {"Ca": {"Vzz_1e21_V_per_m2": 2.25, "asymmetry": 0.1, "isotope": "43Ca", "quadrupole_coupling_size_MHz": 2.22, "highest_NQR_line_MHz": 0.474}, "Ir1": {"Vzz_1e21_V_per_m2": -12.5, "asymmetry": 0.94, "Vzz_axis": "along b", "isotope": "191Ir", "quadrupole_coupling_size_MHz": 246, "highest_NQR_line_MHz": 140}, "Ir2": {"Vzz_1e21_V_per_m2": 9.55, "asymmetry": 0.24, "Vzz_axis": "along c (towards a neighbouring Al)", "isotope": "191Ir", "quadrupole_coupling_size_MHz": 188, "highest_NQR_line_MHz": 95.1}, "Al1": {"Vzz_1e21_V_per_m2": -2.42, "asymmetry": 0.66, "isotope": "27Al", "quadrupole_coupling_size_MHz": 8.57, "highest_NQR_line_MHz": 2.4}, "Al2": {"Vzz_1e21_V_per_m2": 3.71, "asymmetry": 0.06, "isotope": "27Al", "quadrupole_coupling_size_MHz": 13.2, "highest_NQR_line_MHz": 3.95}, "Al3": {"Vzz_1e21_V_per_m2": 0.67, "asymmetry": 0.08, "isotope": "27Al", "quadrupole_coupling_size_MHz": 2.38, "highest_NQR_line_MHz": 0.712}, "Al4": {"Vzz_1e21_V_per_m2": 3.47, "asymmetry": 0.17, "isotope": "27Al", "quadrupole_coupling_size_MHz": 12.3, "highest_NQR_line_MHz": 3.67}}}, "ground_state": {"method": "r²SCAN", "program": "dft", "energy_above_hull_meV_per_atom": 127, "magnetic_order": "none"}, "notes_on_the_results": {"notes": ["By Löwdin's projections in the DFT code, Ir1's d orbitals hold 8.27 electrons, and dxy + dx²−y² − (dxz + dyz)/2 − dz² is +0.05, with z along the axis of Vzz; Ir2's d orbitals hold 8.28 electrons, and dxy + dx²−y² − (dxz + dyz)/2 − dz² is −0.02, with z along the axis of Vzz. These counts move charge from anions to cations, so they compare only between sites with like neighbours, and to about 0.03 electron. A positive imbalance makes Vzz more positive, but uneven p orbitals, which aren't counted, often outweigh it.", "The gradient at Ir1 and Ir2 is less sure than the known error says.", "At Ca, Al1, Al2, Al3 and Al4, a coarser mesh of k-points may change the gradient by up to a quarter, or by 0.04 × 10²¹ V/m² where it is small.", "Where the asymmetry is near 1, Vzz's sign and axis say little."]}, "run_times": {"this_property": ["r²SCAN single point with electric field gradients (28 atoms, 192 k-points): 2.0 min on 4 vCPUs (Intel Xeon).", "r²SCAN single point with electric field gradients on a coarser k-mesh as a check (28 atoms, 112 k-points): 44 s on 4 vCPUs (Intel Xeon).", "r²SCAN single point (28 atoms, 192 k-points): 43 s on 16 vCPUs (Intel Xeon).", "Together these used 22 vCPU-minutes."]}}